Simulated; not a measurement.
{"formula": "RbCeS2Cl", "space_group": "P2_1/m", "property": "spin–orbit splittings at the band edges", "method": {"name": "r²SCAN with spin–orbit coupling", "program": "dft", "known_error": "In our tests on 11 semiconductors with no atom heavier than tellurium, r²SCAN's split-off energies were typically 5% under the measured ones (in Carrier and Wei, arXiv:cond-mat/0403409), while its gaps are usually too narrow, and its spin splittings have had only one test against measurement (Sakano et al., arXiv:1205.3005)."}, "notes": ["The bands, and so the gap, were made self-consistent with spin–orbit coupling, with no atom moved.", "The crystal has an inversion, which with time reversal keeps every level twofold, so no band's spins are split.", "Coordinates of k are in the reciprocal axes of the conventional cell.", "The remaining notes are on the crystal's structure and ground state.", "The gap in r²SCAN+rVV10 is typically 20 to 30% too narrow, by our tests."], "caution": "The crystal's structure or ground state is in some doubt; see the notes after the results.", "values": {"r²SCAN_gap_without_the_coupling_eV": 1.34, "r²SCAN_gap_with_the_coupling_eV": 1.25, "valence_top_at": "zone-boundary point k = (0.5, 0, −0.5)", "conduction_bottom_at": "Γ", "valence_spin_splitting_meV": 0, "valence_spin_splitting_coefficient_α_eV_Å": 0, "conduction_spin_splitting_meV": 0, "conduction_spin_splitting_coefficient_α_eV_Å": 0}, "structure": {"cell": {"a": 8.443, "b": 4.096, "c": 8.927, "beta": 97.48}, "sites": [["Rb", "2e", 0.1591, 0.25, 0.2803], ["Ce", "2e", 0.6703, 0.25, 0.1469], ["S", "2e", 0.1397, 0.25, 0.8936], ["S", "2e", 0.5483, 0.25, 0.8414], ["Cl", "2e", 0.7798, 0.25, 0.4409]], "relaxed_in": "r²SCAN+rVV10", "starting_structure": "a calculated one from the Alexandria database"}, "ground_state": {"method": "r²SCAN+rVV10", "program": "dft", "energy_above_hull_meV_per_atom": 120, "magnetic_order": "none"}, "notes_on_the_results": {"notes": ["Without the coupling, neither edge is a threefold level that lies clear of the other bands, so no split-off energy is given.", "The remaining notes are on the crystal's structure and ground state.", "The crystal's relaxation moved far from the starting structure."]}, "run_times": {"this_property": ["r²SCAN single point, 2 runs (10 atoms): 9 s (36 k-points) and 44 s (140 k-points) on 4 vCPUs (Intel Xeon).", "r²SCAN single point with band energies (10 atoms, 36 k-points, bands at 92 k-points): 5 s on 16 vCPUs (AMD EPYC).", "r²SCAN single point with band energies (10 atoms, 36 k-points, bands at 22 k-points): 22 s on 4 vCPUs (Intel Xeon).", "r²SCAN+SOC single point with band energies (10 atoms, 36 k-points, with a search for the band edges over many further k-points): 18 s on 16 vCPUs (Intel Xeon).", "Together these used 11 vCPU-minutes."]}}